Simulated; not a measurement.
{"formula": "RbCrP2Se7", "space_group": "C2", "property": "magnetic ordering temperature, exchange couplings and magnons", "method": {"name": "r²SCAN+rVV10 fit to collinear orders' energies, with a classical Monte Carlo", "program": "The DFT code and UppASD 6.0.2", "known_error": "On insulators in our tests, it came within a quarter of the measured ordering temperature for 8 of 17, and was mostly too high."}, "notes": ["The couplings are from the energies of collinear orders, with the relaxed crystal held. 10 runs were made, in cells of up to 22 atoms. The k-meshes have 18 to 20 points.", "The Curie–Weiss temperature is much rougher than an ordering temperature, and can have the wrong sign where couplings compete.", "A coupling's neighbours are the number of such pairs that an atom of its first site has, on average.", "With the same couplings, quantum spins S would have mean-field and Curie–Weiss temperatures (S + 1)/S times as large as these classical ones.", "For Cr, Mn, Fe and Ni, r²SCAN's couplings are about 1.2 to 2.2 times too strong (judging by Alaei et al., arXiv:2504.15764). Classical spins order too low, which partly hides that in the temperature.", "The remaining notes are on the crystal's structure and ground state.", "Without a U, the gap in r²SCAN+rVV10 of a compound with moments on an open d shell can be several times too narrow.", "r²SCAN+rVV10 can choose the wrong magnetic order, or give one to a crystal that really has none."], "caution": "Some of these results are doubtful; see the notes after them.", "values": {"neel_temperature_K": 12, "mean_field_temperature_K": 20, "curie_weiss_temperature_K": -25, "model_keeps_the_order": true, "magnon_bandwidth_meV": 5.1, "fastest_magnon_speed_km_per_s": 3.0, "mean_spins_with_what_they_induce_μB": {"Cr": 3.0}, "chief_couplings": [{"pair": "Cr–Cr", "distance_Å": 6.67, "neighbours": 2, "spins": "parallel", "J_meV": 0.46}, {"pair": "Cr–Cr", "distance_Å": 6.79, "neighbours": 4, "spins": "opposed", "J_meV": -1.47}, {"pair": "Cr–Cr", "distance_Å": 9.08, "neighbours": 2, "spins": "parallel", "J_meV": -0.74}]}, "structure": {"cell": {"a": 9.077, "b": 10.104, "c": 6.674, "beta": 97.85}, "sites": [["Rb", "2a", 0, 0, 0], ["Cr", "2b", 0, 0.5875, 0.5], ["P", "4c", 0.2021, 0.2398, 0.5774], ["Se", "2b", 0, 0.1027, 0.5], ["Se", "4c", 0.1453, 0.4181, 0.7333], ["Se", "4c", 0.1558, 0.6111, 0.2146], ["Se", "4c", 0.1786, 0.7582, 0.6843]], "relaxed_in": "r²SCAN+rVV10", "starting_structure": "a calculated one from the Open Quantum Materials Database"}, "ground_state": {"method": "r²SCAN+rVV10", "program": "dft", "energy_above_hull_meV_per_atom": 0, "magnetic_order": "antiferromagnetic"}, "notes_on_the_results": {"notes": ["They are fitted to E = −Σ J e·e over pairs of unit vectors, so a positive J favours parallel spins. There are 4 couplings, out to 9.1 Å, which take in those of longer bonds. Of the couplings, 1 is too small to tell from none, and taken as none. The fit misses the energies by 0.14 meV per spin, where those energies span 6.7 meV per spin. So large a misfit could hide weak couplings that matter, so the results are rough.", "All of one atom's couplings add up to: Cr +5.30 meV. In such a sum each counts as positive where it favours this order. In the model, parallel spins lie 5.9 meV per spin above this order, with the structure held.", "This order isn't quite stable in the model, but cooling it in UppASD finds nothing that is lower by a thousandth of its energy.", "In one direction its order has next to no stiffness, since its layers or chains are hardly coupled or since couplings cancel, and a lone layer or chain of such spins never quite orders. So the Monte Carlo's figure is only an estimate: the temperature at which the order spreads across the finite sample that was simulated, or across one of its layers. Whether and where the real crystal orders would depend on its anisotropy and on quantum fluctuations, which are left out.", "The magnons are from linear spin-wave theory without anisotropy. The long waves' speed in the slowest direction couldn't be settled."]}, "run_times": {"this_property": ["r²SCAN+rVV10 single point, 10 runs (22 atoms, spin-polarised): from 7 s (18 k-points) to 37 s (20 k-points) on 16 vCPUs, summing to 4.0 min.", "UppASD, classical Heisenberg Monte Carlo temperature scan with the model's ground state and spin waves (2 spins and 8 couplings per cell, supercells of some thousands of spins): 23 s on 16 vCPUs (Intel Xeon).", "Together these used 69 vCPU-minutes."]}}